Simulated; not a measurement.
{"formula": "Ra3Fe2O8", "space_group": "R-3m", "property": "magnetic ordering temperature, exchange couplings and magnons", "method": {"name": "r²SCAN+U (U = 2.5 eV on Fe) fit to collinear orders' energies, with a classical Monte Carlo", "program": "The DFT code and UppASD 6.0.2", "known_error": "On oxides and fluorides with a U it was mostly too low, and came within a quarter of the measured ordering temperature for 7 of 9 in our first test but only 1 of 11 in a second, where it gave 0.1 to 2 times the measured one, and it was far too high for a ferromagnetic iodide."}, "notes": ["The couplings are from the energies of collinear orders, with the relaxed crystal held. 13 runs were made, in cells of up to 26 atoms. The k-meshes have 48 to 108 points.", "The Curie–Weiss temperature is much rougher than an ordering temperature, and can have the wrong sign where couplings compete.", "A coupling's neighbours are the number of such pairs that an atom of its first site has, on average.", "With the same couplings, quantum spins S would have mean-field and Curie–Weiss temperatures (S + 1)/S times as large as these classical ones.", "With a U the couplings and magnons may still be too strong. Classical spins order too low, which can hide that in the temperature.", "The values leave out spin–orbit coupling.", "The remaining notes are on the crystal's structure and ground state.", "Nearly all the compounds of Ra from which the hull is built are copies of like elements' compounds, so a missing competing phase is likelier than usual.", "In our tests on oxides, the gap in r²SCAN with a U missed measured ones by 0.5 eV on average, and was about as often too wide as too narrow.", "r²SCAN+U can choose the wrong magnetic order, or give one to a crystal that really has none."], "caution": "Some of these results are doubtful; see the notes after them.", "values": {"neel_temperature_K": 35, "mean_field_temperature_K": 45, "curie_weiss_temperature_K": 37, "model_keeps_the_order": true, "magnon_bandwidth_meV": 13, "mean_spins_with_what_they_induce_μB": {"Fe": 3.0}, "chief_couplings": [{"pair": "Fe–Fe", "distance_Å": 4.36, "neighbours": 1, "spins": "opposed", "J_meV": -1.09}, {"pair": "Fe–Fe", "distance_Å": 4.61, "neighbours": 3, "spins": "opposed", "J_meV": -0.22}, {"pair": "Fe–Fe", "distance_Å": 5.75, "neighbours": 6, "spins": "parallel", "J_meV": 0.25}, {"pair": "Fe–Fe", "distance_Å": 7.22, "neighbours": 6, "spins": "opposed", "J_meV": -0.03}, {"pair": "Fe–Fe", "distance_Å": 7.37, "neighbours": 3, "spins": "opposed", "J_meV": 0.31}, {"pair": "Fe–Fe", "distance_Å": 8.25, "neighbours": 6, "spins": "parallel", "J_meV": 1.51}]}, "structure": {"cell": {"a": 5.754, "c": 22.649}, "sites": [["Ra", "3a", 0, 0, 0], ["Ra", "6c", 0, 0, 0.2078], ["Fe", "6c", 0, 0, 0.4038], ["O", "6c", 0, 0, 0.3267], ["O", "18h", 0.1574, 0.8426, 0.5663]], "relaxed_in": "r²SCAN+U (U = 2.5 eV on Fe)", "starting_structure": "a guess, made by putting other elements into another crystal's structure, with its cell estimated from like compounds, by learned potentials and a fit to DFT's volumes"}, "ground_state": {"method": "r²SCAN+U", "program": "dft", "energy_above_hull_meV_per_atom": 99, "magnetic_order": "antiferromagnetic"}, "notes_on_the_results": {"notes": ["They are fitted to E = −Σ J e·e over pairs of unit vectors, so a positive J favours parallel spins. There are 6 couplings, out to 8.2 Å, which take in those of longer bonds. The fit misses the energies by 0.05 meV per spin, where those energies span 10 meV per spin.", "All of one atom's couplings add up to: Fe +11.6 meV. In such a sum each counts as positive where it favours this order. In the model, parallel spins lie 1.0 meV per spin above this order, with the structure held.", "In the model this order is stable against every small turn, so no spiral, canting or other order lies lower.", "The order's stiffness depends on distant couplings, which stand in for all longer ones, so the Monte Carlo's figure is rough.", "The magnons are from linear spin-wave theory without anisotropy, and long waves travel at 2.3 km/s in the fastest direction and 0.80 in the slowest. But the long waves depend too much on distant couplings for that to be given as a value."]}, "run_times": {"this_property": ["r²SCAN+U single point, 2 runs (13 atoms, 108 k-points, spin-polarised): 22 to 33 s each on 4 vCPUs (AMD EPYC).", "r²SCAN+U single point, 11 runs (26 atoms, spin-polarised): from 25 s to 83 s (both of those: 50 k-points) on 16 vCPUs (Intel Xeon), summing to 8.6 min.", "UppASD, classical Heisenberg Monte Carlo temperature scan with the model's ground state and spin waves (2 spins and 25 couplings per cell, supercells of some thousands of spins): 23 s on 16 vCPUs (Intel Xeon).", "Together these used 2.5 vCPU-hours."]}}